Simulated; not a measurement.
{"formula": "Sr2FeGe2O7", "space_group": "P2_12_12", "property": "lattice thermal conductivity", "of": {"temperature_K": 600}, "method": {"name": "the phonons' Boltzmann equation with three-phonon, four-phonon and isotope scattering but none by spins, and wave-like tunnelling between branches, on forces from r²SCAN+U", "program": "The DFT code, phono3py 4.13 and FourPhonon 1.3, with our own scripts for the force constants", "known_error": "In our tests near 300 K, some in PBEsol, crystals that were too anharmonic for this method or had imaginary modes came out at 0.3 to 4 times the measured value."}, "notes": ["The crystal is taken as perfectly ordered, and any mixing of its elements on one kind of site, as in a solid solution, would usually lower the conductivity, and greatly if their masses differ widely.", "The forces are those of the antiferromagnetic state that was calculated, at 0 K. Heat that the spins carry is left out, and so is their scattering of phonons. That scattering would lower the lattice's part, above all where the spins are disordered. In our test at 300 K, MnF₂, MnO and MnTe, and NiO and Fe₂O₃ with a U, came out at 0.7 to 1.4 times their measured conductivities, but Cr₂O₃ at 3.4 times.", "An element's sites are numbered in the order in which the structure lists them.", "Wavevectors q are in the reciprocal axes of the conventional cell.", "The remaining notes are on the crystal's structure and ground state.", "In our tests on oxides, the gap in r²SCAN with a U missed measured ones by 0.5 eV on average, and was about as often too wide as too narrow.", "r²SCAN+U can choose the wrong magnetic order, or give one to a crystal that really has none.", "With a U, an order of the d orbitals can distort a crystal far more than it really does."], "caution": "Some of these results are doubtful; see the notes after them.", "values": {"conductivity_W_per_m_K": null}, "structure": {"cell": {"a": 8.206, "b": 8.336, "c": 5.297}, "sites": [["Sr", "4c", 0.1658, 0.3342, 0.0073], ["Fe", "2a", 0, 0, 0.5054], ["Ge", "4c", 0.1403, 0.6417, 0.5491], ["O", "2b", 0, 0.5, 0.683], ["O", "4c", 0.0764, 0.815, 0.709], ["O", "4c", 0.1369, 0.6376, 0.2239], ["O", "4c", 0.1803, 0.0867, 0.2942]], "relaxed_in": "r²SCAN+U (U = 2.5 eV on Fe)", "starting_structure": "a guess, made by putting other elements into a known structure and scaling its cell"}, "ground_state": {"method": "r²SCAN+U", "program": "dft", "energy_above_hull_meV_per_atom": 0, "magnetic_order": "antiferromagnetic"}, "notes_on_the_results": {"notes": ["The conductivity isn't settled, since at 600 K the calculated widths of its phonons are on average 43.8% of their frequencies, counting none as over 100%, and we trust this perturbation theory only up to 8%. Without four-phonon scattering, whose calculated rates are unsure once they are so high, the mean width would be 28.9%. The fitted force constants give no imaginary phonon.", "The solution itself came to 0.75 W/(m K), as a mean over directions. That and the figures below may be far off, and count as no values. In our tests, crystals that were too anharmonic mostly came out at 0.4 to 0.9 times their measured conductivities, but CuI at 4 times. The force constants were fitted to the forces in 70 randomly displaced supercells, with Born charges found by perturbation theory with PBEsol+U, on the crystal as relaxed in that, with a U of 3.5 eV on Fe.", "By direction, the solution came to 0.81 W/(m K) along a, 0.80 along b and 0.62 along c.", "The heat capacity is 2.54 MJ/(m³ K). In displacements as large as classical thermal motion's, the cubic forces are 24% of the harmonic ones. The strongest bonds set that figure, which says little of a loosely held atom. Over all the modes, most of which carry little heat, the phonons' widths are on average 43.8% of their frequencies, and would be 28.9% without four-phonon scattering. Four-phonon collisions make 40% of the scattering of those that carry the heat.", "Half of the heat is carried by phonons below 266 cm⁻¹, and nine tenths below 764, in a spectrum that reaches 858 and whose widest gap runs from 542 to 706. Half is carried by free paths of over 0.14 nm, in modes that hold 6.8% of the heat capacity. Half is carried by phonons that are faster than 1.5 km/s, and half by those that live longer than 0.10 ps. These medians follow whichever modes still carry the heat, so more scattering can raise them.", "By frequency, in steps of 100 cm⁻¹ from zero, the shares of the heat are 28, 17, 7, 18, 7, 3, 0, 13 and 6%. By branch, counted from the lowest at each wavevector, the first 6 carry 2, 11, 6, 1, 1 and 3%, and the other 66 together 76%.", "These are the 8 modes with the largest shares of the heat on this mesh of 225 wavevectors, each with its number of equivalent wavevectors, its frequency, speed and lifetime, and their joint share: branch 2 at q = (1/5, 0, 0), ×2, 24 cm⁻¹, 2.6 km/s, 1.6 ps, 3.6%; branch 2 at q = (0, 1/5, 0), ×2, 24 cm⁻¹, 2.6 km/s, 0.95 ps, 2.1%; branch 3 at q = (1/5, 0, 0), ×2, 36 cm⁻¹, 4.2 km/s, 0.32 ps, 1.8%; branch 2 at q = (1/5, 1/5, 0), ×4, 29 cm⁻¹, 2.4 km/s, 0.36 ps, 1.1%; branch 63 at q = (1/5, 1/5, 1/9), ×8, 746 cm⁻¹, 3.1 km/s, 0.17 ps, 0.9%; branch 2 at q = (1/5, 0, 1/9), ×4, 27 cm⁻¹, 2.2 km/s, 0.34 ps, 0.9%; branch 3 at q = (0, 0, 1/9), ×2, 37 cm⁻¹, 5.2 km/s, 0.11 ps, 0.8%; branch 2 at q = (0, 0, 1/9), ×2, 18 cm⁻¹, 2.5 km/s, 0.48 ps, 0.8%. The modes nearest Γ also stand for the longer waves that the mesh misses, so their shares, and those of the lowest frequencies, depend on the mesh. The four-phonon rates are sampled at random, so the lifetime and share of a mode that is scattered mostly that way can be far off.", "It would be 11% higher without four-phonon scattering, the same with one isotope of each element, and the same by relaxation times, which treat every collision as resisting the flow. Tunnelling between modes gives 92% of it, or 0.68 W/(m K), which is left out of the shares of the heat above. In grains of 100 nm, whose walls scatter every phonon, it is 0.75 W/(m K), or 100% as much. That includes 0.68 W/(m K) of tunnelling, which was calculated again with the walls' scattering added to the modes' widths. Of the heat in those grains, tunnelling aside, half is carried below 266 cm⁻¹ and nine tenths below 764, and the lowest three branches carry 19%. With tunnelling, the conductivity within such a grain is 0.81 W/(m K) along a, 0.80 along b and 0.62 along c. Tunnelling isn't calculated again for the mean values without four-phonon scattering and with one isotope of each element, but is held at 0.68 W/(m K).", "By the fitted force constants, the lowest optical mode at Γ is 52 cm⁻¹, with 63% of its kinetic energy on Sr and 23% on Fe; and the lowest mode of the waves that double the cell, at q = (1/2, 1/2, 1/2), is 18 cm⁻¹, with 60% of its kinetic energy on O (24% on O4 and 19% on O2), 28% on Sr and 10% on Ge. Under 40 cm⁻¹ the fit can be off by tens of cm⁻¹, and can hide a weak instability. A mode can be low because its atoms are heavy, so these shares needn't show which atom is held most loosely.", "At 600 K its phonons are strongly damped. Heat then also shifts their frequencies, which is left out, and can change the value by a third or more.", "Its harmonic spectrum, by frozen waves, leaves it unsettled whether any mode is imaginary. The lowest came out at 5i cm⁻¹ at q = (0, 1/3, 0).", "The remaining notes are on the crystal's structure and ground state.", "The crystal's relaxation began in space group P-42_1m with 24 atoms in the primitive cell, and didn't keep that symmetry.", "The lowest calculated mixture of competing phases rests on the fitted energy of Fe, with which that metal's compounds are usually off by 0.1 eV for each of its atoms, and seldom by over 0.3. Alloys and other metal-rich compounds of Fe are left out in r²SCAN+U, and one of them might lower the mixture."]}, "run_times": {"this_property": ["Drawing of randomly displaced supercells: 3 s on 4 vCPUs (AMD EPYC).", "r²SCAN+U single point, 74 runs (spin-polarised): from 40 s (96 atoms, 3 k-points) to 11 min (120 atoms, 12 k-points) on 16 vCPUs (AMD EPYC), summing to 3.0 h.", "PBEsol+U single point, 4 runs (24 atoms, spin-polarised): from 14 s (16 k-points, light settings) to 33 s (24 k-points) on 4 vCPUs (AMD EPYC), summing to 87 s.", "PBEsol+U search for the lowest filling of the orbitals, 2 runs (24 atoms, 12 k-points, spin-polarised, light settings): 24 to 54 s each on 4 vCPUs (AMD EPYC).", "PBEsol+U relaxation, 2 runs (24 atoms, spin-polarised): 41 s (24 k-points, 8 steps) and 41 s (120 k-points, 2 steps) on 16 vCPUs (AMD EPYC).", "PBEsol+U single point with band energies, 2 runs (24 atoms, 120 k-points, spin-polarised): 34 s (bands at 10 k-points) and 47 s (bands at 68 k-points) on 16 vCPUs (AMD EPYC).", "PBEsol+U DFPT permittivity and Born charges with their ground state (24 atoms, 72 k-points, further k-points of its own for the field's response, spin-polarised): 3.7 min on 16 vCPUs (AMD EPYC).", "phono3py and FourPhonon, phonon Boltzmann transport with three-phonon scattering and randomly sampled four-phonon processes, after a fit of force constants to given forces (24 atoms, 225 three-phonon q-points): 7.0 min on 16 vCPUs (AMD EPYC).", "Together these used 52 vCPU-hours."]}}